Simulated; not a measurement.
{"formula": "BiVO4", "space_group": "I4_1/amd", "property": "point defect", "of": {"defect": "Si on V's site"}, "method": {"name": "HSE06 supercell at one k-point, with the atoms held where r²SCAN left them after a search in PBEsol, and corrected for its size", "program": "VASP 6.6.1, with our DFT code for the band gap and the permittivities, and pydefect 0.10.1 for the correction", "known_error": "Only two deep acceptors' levels were checked, which were 0.06 and 0.13 eV deeper than measured; it binds localised holes less deeply than our study in r²SCAN, by up to 2 eV in the widest gaps."}, "notes": ["Charges from +1 to −1 were calculated, in a supercell of 48 atoms whose images lie 9.7 Å apart. There, at one mean-value k-point, away from Γ, VASP relaxed nine defect structures with PBEsol, and then, with r²SCAN, the best at each charge that the defect held. A relaxation stops, often at its first step in the second functional, once it is predicted to gain under 4 meV more in the first or 8 meV in the second, and that gain is counted. One that runs out of steps may have up to 50 meV left. The size correction (after Kumagai and Oba) uses a static permittivity of 49 to 52 by axis.", "Only the nearest neighbours are listed, so longer bonds may be left out.", "In such a compound of Bi and V, HSE06's gap may be too wide as well as too narrow, and the levels' depths err with it.", "The remaining notes are on the crystal's structure and ground state.", "With spin–orbit coupling a gap in r²SCAN is usually too narrow, so it needn't be nearer the real one than the gap without."], "caution": "Some of these results are doubtful; see the notes after them.", "values": {"host_band_gap_eV": 3.74, "stable_charges": [0, -1], "further_charges_may_be_stable": true, "transition_levels": [{"charges": "0/-1", "above_valence_band_eV": null, "below_conduction_band_eV": null}]}, "structure": {"origin_choice": 2, "cell": {"a": 7.303, "c": 6.441}, "sites": [["Bi", "4a", 0, 0.75, 0.125], ["V", "4b", 0, 0.25, 0.375], ["O", "16h", 0, 0.0689, 0.2059]], "relaxed_in": "r²SCAN", "starting_structure": "a measured one from the Crystallography Open Database"}, "ground_state": {"method": "r²SCAN", "program": "our DFT code", "energy_above_hull_meV_per_atom": 0, "magnetic_order": "none"}, "notes_on_the_results": {"notes": ["VASP then ran HSE06 on two of the defect's structures and on the perfect cell, with the atoms held. Those are the states that were stable in r²SCAN or might become so, and the hybrid hasn't tested any other charge. The valence-band top is the perfect cell's highest level, moved by r²SCAN's step from its k-point to the true top, and the gap of 3.7 eV is HSE06's by our DFT code. These values leave out spin–orbit coupling, which narrows the ground state's gap by 0.20 eV.", "As the Fermi level rises through the gap, the defect's charge goes from 0 to −1. (0/−1) isn't settled: at a charge of 0, the study in r²SCAN, with self-interaction taken out, traps its hole, and the hybrid binds it less than that study does, and by under 0.6 eV if at all, on a structure from that study. It isn't known whether the defect can turn positive.", "Counting from the valence-band top, the study from r²SCAN's energies, in the same gap, has (0/−1) at 0.38 eV. That study's energy at a charge of 0 isn't plain r²SCAN's, whose self-interaction tends to spread a carrier. The trapped hole's energy is taken from its orbital, as calculated in the same structure without that carrier.", "At a charge of −1, it has 4 O at 1.65 Å, where V had 4 O at 1.71 Å.", "With self-interaction taken out, the study in r²SCAN traps a hole 0.38 eV from the valence-band top, at a charge of 0. Methods can differ by half an eV or more on such a carrier, even on one structure.", "These further numbers aren't settled. A state at a charge of 0 isn't counted, since a carrier is bound less than in r²SCAN with its self-interaction taken out. If it is counted, then by HSE06's own states, at 0 and −1, (0/−1) lies 0.01 eV inside the valence band.", "No starting structure put a second hole into the first one's distortion, so a state with two may lie lower than any here, which would deepen its level or add one.", "Another form of this crystal is 1 meV per atom lower, so this one may be unstable to a distortion that this supercell can't hold.", "The remaining notes are on the crystal's structure and ground state.", "Without spin–orbit coupling, a wide gap in r²SCAN of an oxide of Bi is typically within about 10% of the measured edge of absorption."]}, "run_times": {"this_property": ["Our DFT code, r²SCAN single point (12 atoms, 4×4×4 k-mesh): 8 s on 4 vCPUs (AMD EPYC).", "Our DFT code, HSE06 single point with band energies (12 atoms, 4×4×4 k-mesh, bands at 3 k-points): 38 s on 16 vCPUs (AMD EPYC).", "Our DFT code, r²SCAN single point with band energies (12 atoms, 5×5×5 k-mesh, bands at 4 k-points): 7 s on 4 vCPUs (AMD EPYC).", "Our DFT code, r²SCAN DFPT Γ-point phonons, permittivity and Born charges with their ground state (12 atoms, 5×5×5 k-mesh, further k-points of its own for the field's response): 34 s on 16 vCPUs (AMD EPYC).", "pydefect, finite-size charge corrections, 15 runs: 2 to 3 s each on 4 vCPUs, summing to 36 s.", "Its runs, timed or not, include those on the perfect crystal, and the semilocal search for the defect's structures."]}}